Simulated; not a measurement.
{"formula": "Cs2Li2UTe4", "space_group": "C2/m", "property": "Bader charges", "method": {"name": "r²SCAN+rVV10, with Bader's analysis of the density", "program": "our DFT code", "known_error": "In our tests on over 100 crystals, our DFT code's and VASP's mean charges of an element differed by 0.01 e in the median, and by about 0.3 e at most, in perchlorates, where our DFT code's match a calculation with all the electrons."}, "notes": ["Sites are numbered by element in the order of the structure's list, and are given only where an element's atoms differ by 0.05 e or more.", "A Bader charge is not an oxidation state: in a salt it's usually smaller, and in an alloy it also counts how the atoms share the space.", "Our own script averages the atoms' charges, and gives any maximum of the density on a bond between two like atoms of a non-metal or metalloid to those atoms.", "The values leave out spin–orbit coupling.", "The remaining notes are on the crystal's structure and ground state.", "A partly filled 5f shell has several states in r²SCAN, and a calculation can end in one that is up to 0.1 eV per atom above the lowest, with another gap and another ranking of the magnetic orders. In our tests, r²SCAN's volumes for metals with moments on uranium ran from 4% too small to 7% too large.", "With spin–orbit coupling a gap in r²SCAN+rVV10 is usually too narrow, so it needn't be nearer the real one than the gap without.", "r²SCAN+rVV10 can choose the wrong magnetic order, or give one to a crystal that really has none."], "caution": "The crystal's structure or ground state is in some doubt; see the notes after the results.", "values": {"mean_charges_e": {"Cs": 0.76, "Li": 0.87, "U": 1.79, "Te": -1.26}, "charges_of_unlike_sites_e": {"Te1": -1.36, "Te2": -1.17}, "mean_basin_volumes_Å3": {"Cs": 40.0, "Li": 4.0, "U": 23.2, "Te": 51.5}}, "structure": {"cell": {"a": 16.732, "b": 4.606, "c": 8.731, "beta": 108.88}, "sites": [["Cs", "4i", 0.1367, 0, 0.5639], ["Li", "4i", 0.3196, 0, 0.0138], ["U", "2a", 0, 0, 0], ["Te", "4i", 0.192, 0, 0.164], ["Te", "4i", 0.4845, 0, 0.227]], "relaxed_in": "r²SCAN+rVV10", "starting_structure": "a calculated one from the Alexandria database"}, "ground_state": {"method": "r²SCAN+rVV10", "program": "our DFT code", "energy_above_hull_meV_per_atom": 0, "magnetic_order": "antiferromagnetic", "kind_of_order_is_decided_in_this_method": false}, "notes_on_the_results": {"notes": ["The remaining notes are on the crystal's structure and ground state.", "The ground state's moments on uranium are the spins alone, without the orbital moments that spin–orbit coupling brings. The real moments on uranium, and their order, may be quite different, and in many such metals they vanish.", "The magnetic order is undecided, since the lowest states are too close to rank with confidence.", "In r²SCAN+rVV10, a gap as narrow as this crystal's is often half the real one, or less."]}, "run_times": {"this_property": ["Our DFT code, r²SCAN+rVV10 single point with Bader charges (18 atoms, 144 k-points, spin-polarised): 3.2 min on 16 vCPUs (Intel Xeon)."]}}